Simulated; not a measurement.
{"formula": "Rb4CeDy3S8", "space_group": "R-3m", "property": "orbital make-up of the electronic states", "method": {"name": "r²SCAN+rVV10, with Löwdin's projections of the states", "program": "our DFT code", "known_error": "In our tests on 61 crystals, our DFT code and VASP agreed within 0.05 eV on a centre and 1 point on a share nine times in ten, but another choice of orbitals often changes a share by 10 to 60% of itself, and typically moves a centre by 0.1 eV, or by 0.3 for an early metal's d and 0.7 for a metal's p."}, "notes": ["Our DFT code projects the states on free atoms' orbitals, made orthogonal by Löwdin's method, and our own script averages over energy, so counts and shares are approximate.", "A shell's centre is the mean energy of the middle 80% of its filled states, over all its element's atoms, and its marks are the means around their 10% and 90% points. Its count includes its share of the bonds, so a formally empty shell has one too.", "Energies are from the valence-band top, and states are counted down to −12 eV, or −17 for Rb 4p, Ce 5d, Dy 5d and S 3p. A shell may have gaps between its marks, so its centre is a mean and needn't be a level. Weight in a distant band can pull a mark far out, and the centre too.", "The shares of the highest filled and the lowest empty state are means over any states that are degenerate with them. Those within 0.3 eV can differ, since a flatter band nearby can outweigh that state.", "The rest of the states lies in shells that aren't named, such as most elements' outer s, or in no orbital, as between the atoms. Most metals' empty p shells aren't projected on, so their neighbours' counts and shares take in part of that weight.", "The d shells of Ce and Dy are wide enough to take in part of the neighbours' states, so their weight in the filled states can be too high.", "These states are calculated without spin–orbit coupling, which would split Ce 4f and Rb 4p.", "The remaining notes are on the crystal's structure and ground state.", "Dy is calculated as trivalent, with its 4f electrons held in the core, so their moment and levels are left out. Its PAW file is pslibrary's, regenerated with an added f projector that was set by agreement with VASP.", "r²SCAN leaves the 4f electron of trivalent Ce at the Fermi level, which can make an insulator a metal. A partly filled 4f shell has several states in r²SCAN, and a calculation can end in one that is up to 0.1 eV per atom above the lowest.", "Beside the open 4f shell of trivalent Ce, Eu or Yb, the gap in r²SCAN+rVV10 usually opens at the 4f levels, and was 4 to 8 times too narrow in our tests on five oxides.", "r²SCAN+rVV10 can choose the wrong magnetic order, or give one to a crystal that really has none."], "caution": "The crystal's structure or ground state is in some doubt; see the notes after the results.", "structure": {"cell": {"a": 8.176, "c": 22.825}, "sites": [["Rb", "3a", 0, 0, 0], ["Rb", "9e", 0.5, 0, 0], ["Ce", "3b", 0, 0, 0.5], ["Dy", "9d", 0.5, 0, 0.5], ["S", "6c", 0, 0, 0.231], ["S", "18h", 0.1621, 0.8379, 0.1015]], "relaxed_in": "r²SCAN+rVV10", "starting_structure": "a calculated one from the Alexandria database"}, "values": {"filled_shells": {"Rb 4p": {"electrons_per_atom": 6.0, "centre_eV": -12.05, "lower_mark_eV": -12.7, "upper_mark_eV": -11.8}, "Ce 5d": {"electrons_per_atom": 1.8, "centre_eV": null, "lower_mark_eV": null, "upper_mark_eV": -3.0}, "Ce 4f": {"electrons_per_atom": 1.2, "centre_eV": -0.32, "lower_mark_eV": -2.6, "upper_mark_eV": 0.0}, "Dy 5d": {"electrons_per_atom": 1.8, "centre_eV": null, "lower_mark_eV": null, "upper_mark_eV": -3.0}, "S 3p": {"electrons_per_atom": 4.9, "centre_eV": -3.3, "lower_mark_eV": -4.4, "upper_mark_eV": -2.4}}, "shares_within_0.3_eV_of_the_valence_band_top_percent": {"Ce 4f": 98, "Dy 5d": 1, "the rest": 1}, "shares_within_0.3_eV_of_the_conduction_band_bottom_percent": {"Dy 5d": 47, "Ce 5d": 17, "Ce 4f": 8, "S 3p": 7, "the rest": 20}, "shares_of_the_highest_filled_state_percent": {"Ce 4f": 100}, "shares_of_the_lowest_empty_state_percent": {"Dy 5d": 55, "Ce 5d": 17, "S 3p": 7, "the rest": 22}, "other_spins_edge_below_the_valence_band_top_eV": 1.99, "other_spins_edge_above_the_conduction_band_bottom_eV": 0.04, "top_and_bottom_have_opposite_spins": false}, "ground_state": {"method": "r²SCAN+rVV10", "program": "our DFT code", "energy_above_hull_meV_per_atom": 6, "magnetic_order_without_the_4f_moments_of_Dy": "ferromagnetic", "kind_of_order_is_decided_in_this_method": false}, "notes_on_the_results": {"notes": ["Part of Ce 5d lies far down, among the s bands, which pull its lower mark down to −13.1 eV, and can pull its centre too, which comes out at −4.79 eV, so neither is given as a value.", "Part of Dy 5d lies far down, among the s bands, which pull its lower mark down to −13.0 eV, and can pull its centre too, which comes out at −4.69 eV, so neither is given as a value.", "The highest energy at which Rb 4p holds most of the states is −11.44 eV, and the next band begins 6.40 eV above that.", "The remaining notes are on the crystal's structure and ground state.", "The magnetic order is undecided, since the lowest states are too close to rank with confidence."]}, "run_times": {"this_property": ["Our DFT code, r²SCAN+rVV10 single point with density of states (16 atoms, 5×5×5 k-mesh, 8×8×8 k-mesh for the density of states, spin-polarised): 43 s on 16 vCPUs (AMD EPYC)."]}}